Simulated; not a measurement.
{"formula": "MgMnF5", "space_group": "P-1", "property": "lattice thermal conductivity", "of": {"temperature_K": 300}, "method": {"name": "the phonons' Boltzmann equation with three-phonon, four-phonon and isotope scattering but none by spins, and wave-like tunnelling between branches, on forces from r²SCAN+U", "program": "The DFT code, phono3py 4.13 and FourPhonon 1.3, with our own scripts for the force constants", "known_error": "In our test of r²SCAN near 300 K on 7 crystals with such strongly damped phonons, it was typically a factor of 1.4 from the measured value, and mostly too low. None of those was a metal or a magnet, or held hydrogen."}, "notes": ["The crystal is taken as perfectly ordered, and any mixing of its elements on one kind of site, as in a solid solution, would usually lower the conductivity, and greatly if their masses differ widely.", "The conductivity is a mean over directions, for the perfect lattice as it is at 0 K, whether or not that survives to this temperature.", "The force constants were fitted to the forces in 142 randomly displaced supercells, with Born charges found by perturbation theory with PBEsol+U, on the crystal as relaxed in that, with a U of 3.9 eV on Mn.", "The forces are those of the ferrimagnetic state that was calculated, at 0 K. Heat that the spins carry is left out, and so is their scattering of phonons. That scattering would lower the lattice's part, above all where the spins are disordered. In our test at 300 K, MnF₂, MnO and MnTe, and NiO and Fe₂O₃ with a U, came out at 0.7 to 1.4 times their measured conductivities, but Cr₂O₃ at 3.4 times.", "The strongest bonds set the cubic forces' share, which says little of a loosely held atom.", "The carriers' medians are weighted by the heat that each mode carries, and that of the free path needn't be the product of the other two. These medians follow whichever modes still carry the heat, so more scattering can raise them.", "Branches are counted from the lowest at each wavevector.", "The phonons' mesh has 567 wavevectors, and a listed mode's share of the heat is that of all its equivalent wavevectors together. The modes nearest Γ also stand for the longer waves that the mesh misses, so their shares, and those of the lowest frequencies, depend on the mesh. The four-phonon rates are sampled at random, so the lifetime and share of a mode that is scattered mostly that way can be far off.", "Tunnelling between branches is in the conductivity, and is left out of the shares of the heat and of the medians.", "An element's sites are numbered in the order in which the structure lists them.", "The heat capacity and the diffusivity too are the vibrations' alone.", "Wavevectors q are in the reciprocal axes of the conventional cell.", "The remaining notes are on the crystal's structure and ground state.", "In our tests on five chlorides and bromides, the gap in r²SCAN with a U was up to 1.5 eV too narrow. We have tested no fluoride, whose gap may be several eV too narrow.", "r²SCAN+U can choose the wrong magnetic order, or give one to a crystal that really has none."], "caution": "Some of these results are doubtful; see the notes after them.", "values": {"conductivity_W_per_m_K": 3.3, "conductivity_by_axis_W_per_m_K": {"a": 3.8, "b": 3.9, "c": 2.9}, "principal_conductivities_W_per_m_K": [2.3, 3.3, 4.3], "isotopically_pure_conductivity_W_per_m_K": 3.3, "conductivity_in_100_nm_grains_W_per_m_K": 2.9, "conductivity_by_axis_within_one_100_nm_grain_W_per_m_K": {"a": 3.3, "b": 3.4, "c": 2.5}, "frequency_below_which_heat_is_carried_in_100_nm_grains_cm-1": {"50%": 85, "90%": 313}, "percent_of_heat_by_the_lowest_three_branches_in_100_nm_grains": 53, "lattice_thermal_diffusivity_mm2_per_s": 1.2, "isochoric_heat_capacity_MJ_per_m3_K": 2.74, "heat_carriers": {"median_free_path_nm": 6.5, "median_speed_km_per_s": 2.9, "median_lifetime_ps": 2.2, "percent_of_heat_capacity_that_carries_half_the_heat": 1.7}, "frequency_below_which_heat_is_carried_cm-1": {"50%": 72, "90%": 291}, "percent_of_heat_by_frequency_cm-1": {"0 to 50": 33, "50 to 100": 31, "100 to 150": 14, "150 to 200": 4, "200 to 250": 4, "250 to 300": 5, "300 to 350": 2, "350 to 400": 3, "over 400": 5}, "percent_of_heat_by_branch": {"1": 21, "2": 26, "3": 12, "4": 5, "5": 4, "6": 2, "7 to 42": 29}, "modes_that_carry_the_most_heat": [{"branch": 2, "at": "q = (0, 1/9, 0)", "equivalent_wavevectors": 2, "frequency_cm-1": 29, "speed_km_per_s": 5.5, "lifetime_ps": 16, "percent_of_heat": 2.8}, {"branch": 3, "at": "q = (1/9, 0, 0)", "equivalent_wavevectors": 2, "frequency_cm-1": 43, "speed_km_per_s": 6.3, "lifetime_ps": 8.6, "percent_of_heat": 2.1}, {"branch": 2, "at": "q = (0, 0, 1/7)", "equivalent_wavevectors": 2, "frequency_cm-1": 28, "speed_km_per_s": 6.2, "lifetime_ps": 9.7, "percent_of_heat": 2.1}, {"branch": 2, "at": "q = (1/9, −1/9, 0)", "equivalent_wavevectors": 2, "frequency_cm-1": 31, "speed_km_per_s": 4.7, "lifetime_ps": 15, "percent_of_heat": 2.1}, {"branch": 2, "at": "q = (1/9, 0, 0)", "equivalent_wavevectors": 2, "frequency_cm-1": 41, "speed_km_per_s": 6.8, "lifetime_ps": 7.0, "percent_of_heat": 2.0}, {"branch": 1, "at": "q = (1/9, 0, −1/7)", "equivalent_wavevectors": 2, "frequency_cm-1": 27, "speed_km_per_s": 4.3, "lifetime_ps": 18, "percent_of_heat": 1.9}, {"branch": 2, "at": "q = (−1/9, 1/9, 1/7)", "equivalent_wavevectors": 2, "frequency_cm-1": 44, "speed_km_per_s": 6.1, "lifetime_ps": 9.1, "percent_of_heat": 1.7}, {"branch": 3, "at": "q = (0, 0, 1/7)", "equivalent_wavevectors": 2, "frequency_cm-1": 36, "speed_km_per_s": 5.2, "lifetime_ps": 8.7, "percent_of_heat": 1.3}], "heat_capacity_weighted_anharmonic_linewidth_percent_of_frequency": 4.1, "cubic_forces_at_classical_thermal_displacements_percent_of_harmonic": 19, "four_phonon_percent_of_heat_carrying_phonons_scattering": 18, "tunnelling_percent_of_conductivity": 22}, "structure": {"cell": {"a": 5.082, "b": 5.361, "c": 7.261, "alpha": 106.23, "beta": 97.05, "gamma": 109.43}, "sites": [["Mg", "2i", 0.4671, 0.2563, 0.7787], ["Mn", "1a", 0, 0, 0], ["Mn", "1g", 0, 0.5, 0.5], ["F", "2i", 0.1342, 0.8994, 0.7337], ["F", "2i", 0.1958, 0.3894, 0.6682], ["F", "2i", 0.2588, 0.8797, 0.11], ["F", "2i", 0.3012, 0.3429, 0.0405], ["F", "2i", 0.3343, 0.6798, 0.4276]], "relaxed_in": "r²SCAN+U (U = 1.7 eV on Mn)", "starting_structure": "a calculated one from the Materials Project"}, "ground_state": {"method": "r²SCAN+U", "program": "dft", "energy_above_hull_meV_per_atom": 34, "magnetic_order": "ferrimagnetic"}, "notes_on_the_results": {"notes": ["The direction of the lowest principal value lies 22° from the normal to a and b.", "The conductivity would be 21% higher without four-phonon scattering, and 2% lower in the relaxation-time approximation.", "Our own correction for the longest sound waves, which phono3py's mesh samples poorly, gives 9% of the conductivity.", "The grains' walls are taken to scatter every phonon. The conductivity in grains includes 0.73 W/(m K) of tunnelling, which was calculated again with the walls' scattering added to the modes' widths. The values by axis within one grain include tunnelling.", "Tunnelling isn't calculated again for the mean values without four-phonon scattering and with one isotope of each element, but is held at 0.72 W/(m K).", "By the fitted force constants, the lowest optical mode at Γ is 55 cm⁻¹, with 100% of its kinetic energy on F (31% on F2 and 23% on F3); and the lowest mode of the waves that double the cell, at q = (1/2, 0, 0), is 14 cm⁻¹, with 100% of its kinetic energy on F (33% on F3 and 26% on F2). Under 40 cm⁻¹ the fit can be off by tens of cm⁻¹, and can hide a weak instability. A mode can be low because its atoms are heavy, so these shares needn't show which atom is held most loosely.", "At 300 K its phonons are strongly damped. Heat then also shifts their frequencies, which is left out, and can change the value by a third or more.", "In its harmonic spectrum, by frozen waves, a mode at Γ or on the zone's boundary is too soft, beside the calculation's noise, to be sure of its frequency or that it's real.", "The remaining notes are on the crystal's structure and ground state.", "Learned potentials relaxed some other structures of this formula and put them higher, and DFT didn't calculate them, so one may still be lower.", "Its opposed Mn moments are equal, as in an antiferromagnet, and it counts as ferrimagnetic only because no symmetry relates their sites."]}, "run_times": {"this_property": ["Drawing of randomly displaced supercells: 3 s on 4 vCPUs (AMD EPYC).", "r²SCAN+U single point, 146 runs (spin-polarised): from 15 s (42 atoms, 12 k-points) to 52 s (70 atoms, 18 k-points) on 16 vCPUs (AMD EPYC), summing to 63 min.", "PBEsol+U single point, 4 runs (14 atoms, spin-polarised): from 6 s to 8 s (both of those: 36 k-points, light settings) on 4 vCPUs, summing to 30 s.", "PBEsol+U single point (14 atoms, 240 k-points, spin-polarised): 11 s on 16 vCPUs (AMD EPYC).", "PBEsol+U search for the lowest filling of the orbitals, 2 runs (14 atoms, 18 k-points, spin-polarised, light settings): 5 to 10 s each on 4 vCPUs (Intel Xeon).", "PBEsol+U relaxation (14 atoms, 60 k-points, spin-polarised, 5 steps): 21 s on 4 vCPUs (Intel Xeon Platinum 8488C).", "PBEsol+U single point with band energies, 2 runs (14 atoms, 240 k-points, spin-polarised): 14 s (bands at 15 k-points) and 25 s (bands at 196 k-points) on 16 vCPUs.", "PBEsol+U single point with band energies (14 atoms, 240 k-points, bands at 36 k-points, spin-polarised): 36 s on 4 vCPUs (Intel Xeon 6975P-C).", "PBEsol+U DFPT permittivity and Born charges with their ground state (14 atoms, 96 k-points, further k-points of its own for the field's response, spin-polarised): 35 s on 16 vCPUs (AMD EPYC).", "phono3py and FourPhonon, phonon Boltzmann transport with three-phonon scattering and randomly sampled four-phonon processes, after a fit of force constants to given forces (14 atoms, 567 three-phonon q-points): 10 min on 16 vCPUs (AMD EPYC).", "Together these used 20 vCPU-hours."]}}